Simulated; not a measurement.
{"formula": "Mn2GaSe4", "space_group": "Fd-3m", "property": "Bader charges", "method": {"name": "r²SCAN, with Bader's analysis of the density", "program": "our DFT code", "known_error": "In our tests on over 100 crystals, our DFT code's and VASP's mean charges of an element differed by 0.01 e in the median, and by about 0.3 e at most, in perchlorates, where our DFT code's match a calculation with all the electrons."}, "notes": ["A Bader charge is not an oxidation state: in a salt it's usually smaller, and in an alloy it also counts how the atoms share the space.", "Our own script averages the atoms' charges, and gives any maximum of the density on a bond between two like atoms of a non-metal or metalloid to those atoms.", "Electrons between the atoms, as in an electride, count as an atom's unless the density has a maximum there.", "The remaining notes are on the crystal's structure and ground state.", "Without a U, r²SCAN can turn an insulating sulfide or selenide with moments into a metal, as r²SCAN did GaV₄S₈ in our tests, though most such metals had no gap in HSE06 either.", "r²SCAN can give a metal moments that are too large, or that the real one lacks, and can choose the wrong order."], "values": {"mean_charges_e": {"Mn": 1.21, "Ga": 1.08, "Se": -0.88}, "mean_basin_volumes_Å3": {"Mn": 11.6, "Ga": 15.4, "Se": 29.2}}, "structure": {"origin_choice": 2, "cell": {"a": 10.759}, "sites": [["Mn", "16c", 0, 0, 0], ["Ga", "8b", 0.375, 0.375, 0.375], ["Se", "32e", 0.2439, 0.2439, 0.2439]], "relaxed_in": "r²SCAN", "starting_structure": "a calculated one from the Alexandria database"}, "ground_state": {"method": "r²SCAN", "program": "our DFT code", "energy_above_hull_meV_per_atom": 35, "magnetic_order": "ferromagnetic"}, "run_times": {"this_property": ["Our DFT code, r²SCAN single point with Bader charges (14 atoms, 7×7×7 k-mesh, spin-polarised): 31 s on 16 vCPUs (AMD EPYC)."]}}